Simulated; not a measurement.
{"formula": "TlAgThCl6", "space_group": "P-31c", "property": "lattice thermal conductivity", "of": {"temperature_K": 300}, "method": {"name": "harmonic phonons by finite displacements in r²SCAN+rVV10", "program": "Our DFT code for the forces and phonopy 4.13 for the interpolation, with our own scripts for the force constants and sums", "known_error": "In our tests of r²SCAN, 11 of 136 crystals with a measured structure had an imaginary mode, and in 7 crystals whose lowest mode was at 20i to 73i cm⁻¹, VASP's lay within 9 cm⁻¹ of it."}, "notes": ["The vibrations are calculated without spin–orbit coupling, which can shift them with such heavy atoms.", "The remaining notes are on the crystal's structure and ground state.", "r²SCAN+rVV10 puts Cu's and Ag's filled d levels too high, so such a compound's gap is typically 1 to 2 eV too narrow, and can close.", "With spin–orbit coupling a gap in r²SCAN+rVV10 is usually too narrow, so it needn't be nearer the real one than the gap without."], "structure": {"cell": {"a": 6.956, "c": 13.675}, "sites": [["Tl", "2b", 0, 0, 0], ["Ag", "2c", "1/3", "2/3", 0.25], ["Th", "2d", "2/3", "1/3", 0.25], ["Cl", "12i", 0.0053, 0.368, 0.6346]], "relaxed_in": "r²SCAN+rVV10", "starting_structure": "a calculated one from the Alexandria database"}, "values": {"conductivity_W_per_m_K": null}, "ground_state": {"method": "r²SCAN+rVV10", "program": "our DFT code", "energy_above_hull_meV_per_atom": 72, "magnetic_order": "none"}, "notes_on_the_results": {"notes": ["No conductivity was calculated, since the Boltzmann equation needs every phonon to be real.", "There are imaginary modes at 2 of the 4 wavevectors that were calculated. The lowest calculated mode is 13i cm⁻¹ at M. It has 36% of its kinetic energy on Tl, 30% on Cl, 20% on Th and 13% on Ag, and moves the atoms mostly perpendicular to c. Cl moves furthest. So the crystal would probably distort at 0 K, unless zero-point motion prevents it. Heat can make such a structure stable, which harmonic phonons can't show."]}, "run_times": {"this_property": ["Our DFT code, r²SCAN+rVV10 single point (18 atoms, 24 k-points): 31 s on 4 vCPUs (Intel Xeon).", "Our DFT code, r²SCAN+rVV10 single point, 47 runs: from 15 s (18 atoms, 24 k-points) to 55 s (36 atoms, 12 k-points) on 16 vCPUs, summing to 25 min.", "Our DFT code, r²SCAN DFPT permittivity and Born charges with their ground state (18 atoms, 32 k-points, further k-points of its own for the field's response): 31 s on 16 vCPUs (Intel Xeon).", "phonopy, phonon spectrum and thermal properties from given force constants (18 atoms): 8 s on 4 vCPUs (Intel Xeon).", "phonopy, phonon density of states from given force constants (18 atoms): 5 s on 4 vCPUs (Intel Xeon).", "Together these used 6.9 vCPU-hours."]}}